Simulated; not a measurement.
{"formula": "FePt2Zn", "space_group": "I4/mmm", "property": "band gap", "method": {"name": "HSE06, without phonons or spin–orbit coupling", "program": "dft", "known_error": "In our tests HSE06 closed several narrow gaps, of up to 0.3 eV, and an optical one of 0.75 eV. A zero can also be false where the real crystal has a lower symmetry."}, "notes": ["The remaining notes are on the crystal's structure and ground state.", "r²SCAN can give a metal moments that are too large, or that the real one lacks, and can choose the wrong order."], "values": {"band_gap_eV": 0.0}, "structure": {"cell": {"a": 3.971, "c": 7.155}, "sites": [["Fe", "2a", 0, 0, 0], ["Pt", "4d", 0, 0.5, 0.25], ["Zn", "2b", 0, 0, 0.5]], "relaxed_in": "r²SCAN", "starting_structure": "a calculated one from the Alexandria database"}, "ground_state": {"method": "r²SCAN", "program": "dft", "energy_above_hull_meV_per_atom": 0, "band_gap_eV": 0.0, "band_gap_with_spin_orbit_eV": 0.0, "magnetic_order": "ferromagnetic"}, "notes_on_the_results": {"notes": ["Neither spin has a gap at the Fermi level in HSE06.", "The remaining notes are on the crystal's structure and ground state.", "Spin–orbit coupling takes the ground state's density of states at the Fermi level from 0.21 to 0.25 per eV per atom."]}, "run_times": {"this_property": ["HSE06 single point with band energies (4 atoms, 245 k-points, bands at 14 k-points, spin-polarised): 13 s on 16 vCPUs (AMD EPYC).", "HSE06 single point (4 atoms, 245 k-points, spin-polarised): 16 s on 16 vCPUs (Intel Xeon).", "Together these used 7.7 vCPU-minutes."]}}